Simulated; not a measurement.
{"formula": "LiCl2", "space_group": "P-1", "property": "relaxed structure and formation energy", "method": {"name": "r²SCAN+rVV10", "program": "dft"}, "notes": ["The hull is built from a list of measured and predicted phases of these elements, in the same method. Most of those were relaxed by a learned potential and then loosely by DFT, which in a few left the potential's cell as it was.", "A label such as Cl1 counts that element's sites, in the structure's order.", "The formation energy is relative to bcc Li and Cl₂ molecules.", "The gap of a halide in r²SCAN+rVV10 is typically 25 to 35% too narrow, by our tests."], "caution": "Some of these results are doubtful; see the notes after them.", "structure": {"cell": {"a": 3.835, "b": 4.847, "c": 7.049, "alpha": 105.27, "beta": 80.59, "gamma": 92.24}, "sites": [["Li", "2i", 0.2655, 0.2206, 0.4231], ["Cl", "2i", 0.0662, 0.1959, 0.0829], ["Cl", "2i", 0.2931, 0.7031, 0.3641]], "relaxed_in": "r²SCAN+rVV10", "before_relaxation": {"source": "a calculated one from the Alexandria database", "space_group": "P-1", "cell": {"a": 4.175, "b": 5.012, "c": 7.644, "alpha": 108.21, "beta": 95.34, "gamma": 90.4}, "sites": [["Li", "2i", 0.2326, 0.2178, 0.435], ["Cl", "2i", 0.0615, 0.1957, 0.0946], ["Cl", "2i", 0.2367, 0.7049, 0.3963]]}}, "values": {"formation_energy_eV_per_atom": -1.438, "energy_above_hull_meV_per_atom": 48, "cohesive_energy_eV_per_atom": 2.85, "band_gap_eV": 3.04, "gap_is_direct": true, "least_direct_gap_eV": 3.04, "density_g_per_cm3": 2.07, "volume_Å3_per_atom": 20.79, "magnetic_order": "none", "dimensions_of_bonding": 3, "is_polar": false, "nearest_neighbours_Å": {"Cl–Cl": 2.04, "Li–Cl": 2.39}, "neighbours": {"Li": "5 Cl at 2.39 to 2.61 Å [distorted LiCl₅ square pyramid]", "Cl1": "1 Cl at 2.04 Å and 1 Li at 2.61 Å", "Cl2": "4 Li at 2.39 to 2.48 Å"}, "shortest_distances_of_other_pairs_Å": {"Li–Li": 3.17}, "lowest_mixture_of_other_formulas": [{"formula": "LiCl", "space_group": "Fm-3m", "share_of_atoms": 0.667, "formation_energy_eV_per_atom": -2.126, "structure_is_from": "the Materials Project"}, {"formula": "Cl2", "space_group": "Cmce", "share_of_atoms": 0.333, "formation_energy_eV_per_atom": -0.207, "structure_is_from": "the Materials Project"}], "energy_above_that_mixture_meV_per_atom": 48}, "notes_on_the_results": {"notes": ["DFT reaches this structure both by itself and after a learned potential has taken the relaxation's first steps. No distortion of lower symmetry was looked for, except any that an order of spins or orbitals brings, so the crystal may be unstable against one.", "The crystal's relaxation moved far from the starting structure.", "Through its 5 Cl, Li shares edges with 4 Li, and corners with 4 Li (Li–Cl–Li 107 to 161°).", "Another structure of this formula, one from Alexandria in space group P-1 too, lies 4 meV per atom below the crystal, which counts as a tie, and its volume is about 9% larger.", "No moments survive from a start with parallel spins.", "The band gap is direct, at the zone-boundary point k = (0.5, 0.5, 0). Here k is in the reciprocal axes of the conventional cell."], "on_the_method": {"known_error": "On compounds with a large volume per atom in our tests, it missed measured formation enthalpies by 0.06 eV per atom and volumes by 1.7% on average. Its competing phases and elements may have used any of our builds. Put on one zero, their energies agreed within 0.13 meV per atom in nine of ten, but about one magnetic run in fifty ended in another state."}}, "run_times": {"relaxation_and_ground_state": ["The learned potential PET-MAD, first guess at the structure, which DFT may not use (6 atoms): 12 s on 4 vCPUs (AMD EPYC).", "r²SCAN+rVV10 single point, 2 runs (6 atoms, 72 k-points, spin-polarised): 8 to 10 s each on 4 vCPUs (AMD EPYC).", "r²SCAN+rVV10 single point (6 atoms, 350 k-points): 8 s on 16 vCPUs (Intel Xeon).", "r²SCAN+rVV10 relaxation (6 atoms, 72 k-points, 8 steps): 4 s on 16 vCPUs (AMD EPYC).", "r²SCAN+rVV10 relaxation, 2 runs (6 atoms): 6 s (60 k-points, 2 steps) and 7 s (48 k-points, 8 steps) on 4 vCPUs (AMD EPYC).", "r²SCAN+rVV10 single point with band energies (6 atoms, 72 k-points, bands at 261 k-points): 6 s on 16 vCPUs (Intel Xeon).", "r²SCAN+rVV10 single point with band energies, 2 runs (6 atoms, 72 k-points): 4 s (bands at 98 k-points) and 4 s (bands at 45 k-points) on 4 vCPUs (AMD EPYC).", "Together these used 8.2 vCPU-minutes."]}}